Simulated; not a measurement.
{"formula": "LaPt2As2", "space_group": "P4/nmm", "property": "electric field gradients and quadrupole couplings", "method": {"name": "r²SCAN", "program": "dft", "known_error": "In our tests on 74 crystals, 83 quadrupole couplings of various elements lay typically 10% from the measured ones, and within 25% four times in five, though small ones can be far off."}, "notes": ["The gradients are for atoms at rest. Vzz is the tensor's principal value of largest size. A coupling is the size of eQVzz/h, for the isotope's tabulated quadrupole moment Q (Stone, IAEA, INDC(NDS)-0833, 2021). A site's number counts its element's sites in the structure's order.", "Spin–orbit coupling is left out, which can move the gradients at and beside Pt. In our tests it moved some heavy elements' by next to nothing, and Bi's in Bi₂Se₃ by over half."], "caution": "Some of these results are doubtful; see the notes after them.", "structure": {"origin_choice": 2, "cell": {"a": 4.507, "c": 9.755}, "sites": [["La", "2c", 0.25, 0.25, 0.2481], ["Pt", "2a", 0.75, 0.25, 0], ["Pt", "2c", 0.25, 0.25, 0.6162], ["As", "2b", 0.75, 0.25, 0.5], ["As", "2c", 0.25, 0.25, 0.8708]], "relaxed_in": "r²SCAN", "starting_structure": "a calculated one from the Alexandria database"}, "values": {"sites": {"La": {"Vzz_1e21_V_per_m2": -3.02, "asymmetry": 0.0, "isotope": "139La", "quadrupole_coupling_size_MHz": 15.0, "highest_NQR_line_MHz": 3.22}, "Pt1": {"Vzz_1e21_V_per_m2": null}, "Pt2": {"Vzz_1e21_V_per_m2": null}, "As1": {"Vzz_1e21_V_per_m2": -6.32, "asymmetry": 0.0, "Vzz_axis": "along c", "isotope": "75As", "quadrupole_coupling_size_MHz": 47.5, "highest_NQR_line_MHz": 23.8}, "As2": {"Vzz_1e21_V_per_m2": 0.47, "asymmetry": 0.0, "Vzz_axis": "along c (towards a neighbouring Pt)", "isotope": "75As", "quadrupole_coupling_size_MHz": 3.5, "highest_NQR_line_MHz": 1.75}}}, "ground_state": {"method": "r²SCAN", "program": "dft", "energy_above_hull_meV_per_atom": 70, "magnetic_order": "none"}, "notes_on_the_results": {"notes": ["In 10²¹ V/m², Vzz comes out as −4.86 (asymmetry 0.00) at Pt1 and −4.62 (asymmetry 0.00) at Pt2. That isn't given as a value, since it's what is left of large parts that cancel, on which our codes have disagreed.", "By Löwdin's projections, As1's p orbital along the axis of Vzz holds 1.26 electrons, and the two across it 1.14 each on average; As2's p orbital along the axis of Vzz holds 1.20 electrons, and the two across it 1.22 each on average. These counts move charge from anions to cations, so they compare only between sites with like neighbours, and to about 0.03 electron. In our tests an imbalance of under 0.2 electron followed the gradient poorly.", "At La, a coarser mesh of k-points may change the gradient by up to a quarter, or by 0.04 × 10²¹ V/m² where it is small."]}, "run_times": {"this_property": ["r²SCAN single point with electric field gradients, 2 runs (10 atoms): 13 s (968 k-points) and 55 s (1,944 k-points) on 16 vCPUs (Intel Xeon).", "r²SCAN single point (10 atoms, 432 k-points): 58 s on 4 vCPUs (Intel Xeon).", "Together these used 22 vCPU-minutes."]}}